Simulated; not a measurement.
{"formula": "PdRuO4", "space_group": "P2_1/c", "property": "effective masses", "method": {"name": "r²SCAN without spin–orbit coupling or phonons, as the bare bands' conductivity masses, averaged over each edge's carriers at 300 K", "program": "The DFT code and BoltzTraP2 26.3.1", "known_error": "We have no test on magnets or on bands as narrow as its holes', whose masses depend strongly on the functional, and whose real carriers often hop as small polarons."}, "notes": ["A carrier's mass is the harmonic mean over directions.", "The distance to the next band is the least at one k-point, among the states within 0.1 eV of the edge.", "The moments are held in their order, which a real crystal may have lost at 300 K. Another order, even of nearly the same energy, can halve or double a heavy mass.", "The remaining notes are on the crystal's structure and ground state.", "r²SCAN can choose the wrong magnetic order, or give one to a crystal that really has none."], "caution": "Some of these results are doubtful; see the notes after them.", "values": {"electron_mass_mₑ": 2.0, "electron_masses_by_direction_mₑ": {"along b": 1.9, "at 4° from c": 1.9, "at 4° from the normal to the bc plane": 2.1}, "electron_density_of_states_mass_mₑ": 2.8, "effective_density_of_conduction_states_at_300_K_per_cm3": 1.2e+20, "distance_to_the_next_conduction_band_of_its_spin_eV": 0.05, "hole_mass_mₑ": 3.2, "hole_masses_by_direction_mₑ": {"at 12° from [101]": 2.1, "along b": 3.7, "at 12° from [10−1]": 5.7}, "hole_density_of_states_mass_mₑ": 5.9, "effective_density_of_valence_states_at_300_K_per_cm3": 3.6e+20, "distance_to_the_next_valence_band_of_its_spin_eV": 0.0}, "structure": {"cell": {"a": 5.431, "b": 4.595, "c": 5.448, "beta": 110.72}, "sites": [["Pd", "2a", 0, 0, 0], ["Ru", "2d", 0.5, 0, 0.5], ["O", "4e", 0.1487, 0.1684, 0.3598], ["O", "4e", 0.3589, 0.6865, 0.652]], "relaxed_in": "r²SCAN", "starting_structure": "a calculated one from the Alexandria database"}, "ground_state": {"method": "r²SCAN", "program": "dft", "energy_above_hull_meV_per_atom": 0, "magnetic_order": "antiferromagnetic"}, "notes_on_the_results": {"notes": ["HSE06 puts a band edge in another valley, so the masses may differ from these.", "The gap of these bands, 0.13 eV, is well under HSE06's, 0.73, but HSE06 can overstate the gaps of such compounds, so either may be the nearer.", "The real crystal may be a metal, without these band edges.", "The magnetic cell is twice as large as the crystal's primitive cell. That folds the bands, so the next band can be the same one, brought from another wavevector.", "The remaining notes are on the crystal's structure and ground state.", "Without a U, the gap in r²SCAN of a compound with moments on an open d shell can be several times too narrow.", "The ground state leaves out spin–orbit coupling, which is strong on Ru, and can change or remove the moments, and with them the order and any gap."]}, "run_times": {"this_property": ["r²SCAN single point with band energies, 7 runs (24 atoms, 168 k-points, spin-polarised): from 21 s (bands at 13 k-points) to 86 s (bands at 320 k-points) on 16 vCPUs (AMD EPYC), summing to 6.1 min.", "BoltzTraP2, band interpolation and Boltzmann transport (24 atoms, 20 bands, 601 irreducible k-points): 47 s on 4 vCPUs (AMD EPYC).", "Together these used 1.7 vCPU-hours."]}}